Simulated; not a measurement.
{"formula": "ScIn2VO6", "space_group": "R3", "property": "altermagnetism and spin splitting", "method": {"name": "r²SCAN+U (U = 1 eV on V)", "program": "our DFT code", "known_error": "Its classing of a given order agreed with a second analysis for all 137 antiferromagnets in our tests, so it is as sure as the calculated order and structure."}, "notes": ["These values belong to the calculated collinear order, which may well not be the real one, and another order would have others.", "The remaining notes are on the crystal's structure and ground state.", "In our tests on oxides, the gap in r²SCAN with a U missed measured ones by 0.5 eV on average, and was about as often too wide as too narrow.", "r²SCAN+U can choose the wrong magnetic order, or give one to a crystal that really has none."], "values": {"is_altermagnet": false, "largest_spin_moment_within_a_sphere_μB": 1.55}, "structure": {"cell": {"a": 5.355, "c": 14.255}, "sites": [["Sc", "3a", 0, 0, 0], ["In", "3a", 0, 0, 0.2131], ["In", "3a", 0, 0, 0.7173], ["V", "3a", 0, 0, 0.5044], ["O", "9b", 0.015, 0.3774, 0.7698], ["O", "9b", 0.0203, 0.7165, 0.6004]], "relaxed_in": "r²SCAN+U (U = 1 eV on V)", "starting_structure": "a calculated one from the Alexandria database"}, "ground_state": {"method": "r²SCAN+U", "program": "our DFT code", "energy_above_hull_meV_per_atom": 54, "magnetic_order": "antiferromagnetic"}, "repeats": [{"of": "an analysis of altermagnetism", "report": ["VASP calculated it again in r²SCAN+U, from its magnetic order and with no atom moved. The largest moment in an atom's sphere is 1.55 μB, where it was 1.55.", "Spin symmetry: it isn't an altermagnet, since a translation takes one spin's atoms to the other's, which makes the two spins' bands the same at every k-point. None of the orders that the ground state searched is one.", "VASP made no search of its own for magnetic orders."], "run_times": {"this_calculation": ["Our DFT code, r²SCAN+U single point, 3 runs (20 atoms, spin-polarised): from 14 s (36 k-points) to 33 s (168 k-points) on 16 vCPUs (AMD EPYC), summing to 62 s.", "Our DFT code, r²SCAN+U single point, 2 runs (20 atoms, 24 k-points, spin-polarised, light settings): 22 to 27 s each on 4 vCPUs (Intel Xeon).", "Our DFT code, r²SCAN+U search for the lowest filling of the orbitals, 2 runs (20 atoms, 12 k-points, spin-polarised, light settings): 26 to 68 s each on 4 vCPUs (Intel Xeon)."]}}], "notes_on_the_results": {"notes": ["In the calculated order, spins are opposed in 2/3 of the V–V pairs at 5.35 Å and in 2/3 at 5.67 Å. The real crystal's pattern can be another.", "It isn't an altermagnet, since a translation takes one spin's atoms to the other's, which makes the two spins' bands the same at every k-point. None of the orders that were searched is one."]}}